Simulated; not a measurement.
{"formula": "HfZr2TiN4", "space_group": "P2/m", "property": "Bader charges", "method": {"name": "r²SCAN, with Bader's analysis of the density", "program": "our DFT code", "known_error": "In our tests on over 100 crystals, our DFT code's and VASP's mean charges of an element differed by 0.01 e in the median, and by about 0.3 e at most, in perchlorates, where our DFT code's match a calculation with all the electrons."}, "notes": ["A Bader charge is not an oxidation state: in a salt it's usually smaller, and in an alloy it also counts how the atoms share the space.", "Our own script averages the atoms' charges, and gives any maximum of the density on a bond between two like atoms of a non-metal or metalloid to those atoms.", "Electrons between the atoms, as in an electride, count as an atom's unless the density has a maximum there.", "The values leave out spin–orbit coupling."], "structure": {"cell": {"a": 5.489, "b": 3.178, "c": 5.515, "beta": 109.43}, "sites": [["Hf", "1a", 0, 0, 0], ["Zr", "1f", 0, 0.5, 0.5], ["Zr", "1g", 0.5, 0, 0.5], ["Ti", "1e", 0.5, 0.5, 0], ["N", "2m", 0.258, 0, 0.7634], ["N", "2n", 0.2497, 0.5, 0.2389]], "relaxed_in": "r²SCAN", "starting_structure": "a calculated one from the Alexandria database"}, "values": {"mean_charges_e": {"Hf": 2.14, "Zr": 1.95, "Ti": 1.78, "N": -1.96}, "mean_basin_volumes_Å3": {"Hf": 10.6, "Zr": 11.4, "Ti": 8.5, "N": 12.2}}, "ground_state": {"method": "r²SCAN", "program": "our DFT code", "energy_above_hull_meV_per_atom": 60, "magnetic_order": "none"}, "run_times": {"this_property": ["Our DFT code, r²SCAN single point with Bader charges (8 atoms, 960 k-points): 11 s on 16 vCPUs (AMD EPYC)."]}}